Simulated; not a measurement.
{"formula": "Hg2GeO4", "space_group": "Fddd", "property": "electronic permittivity and Born charges", "method": {"name": "HSE06 perturbation theory, with the ions held, on the structure from r²SCAN", "program": "dft", "known_error": "In our tests of HSE06 on 19 crystals without moments, the electronic permittivity was typically 2% from the measured one, and at worst 35% too low."}, "notes": ["The indices and the reflectance, at normal incidence, hold well below the gap and above the vibrations, and the polarisability is by Clausius and Mossotti's relation. A single permittivity is a mean over directions, and the single index and the reflectance follow from the mean electronic permittivity. The principal indices are listed lowest first, and the birefringence is their spread.", "Tensors have x along a and y in the plane of a and b, and a Born tensor is that of the atom at its site's listed position, with a row for each direction of the field.", "The structure's stability wasn't tested in HSE06.", "The values leave out spin–orbit coupling.", "The remaining notes are on the crystal's structure and ground state.", "The gap in r²SCAN is typically 20 to 30% too narrow, by our tests."], "values": {"electronic_permittivity": 4.14, "refractive_index": 2.03, "principal_refractive_indices": [1.937, 1.983, 2.175], "birefringence": 0.238, "reflectance_below_the_gap": 0.116, "electronic_polarisability_Å3_per_formula_unit": 12.7, "electronic_permittivity_tensor": [[3.93, 0, 0], [0, 3.75, 0], [0, 0, 4.73]], "born_charges_e": [{"site": "Hg", "mean": 2.28, "tensor": [[2.14, 0, -0.31], [0, 1.76, 0], [-0.21, 0, 2.92]]}, {"site": "Ge", "mean": 3.46, "tensor": [[3.44, 0, 0], [0, 3.22, 0], [0, 0, 3.73]]}, {"site": "O", "mean": -2.0, "tensor": [[-1.93, 0.36, -0.6], [0.24, -1.69, -0.07], [-0.6, 0.27, -2.39]]}]}, "structure": {"origin_choice": 2, "cell": {"a": 6.686, "b": 10.81, "c": 11.49}, "sites": [["Hg", "16f", 0.125, 0.4481, 0.125], ["Ge", "8a", 0.125, 0.125, 0.125], ["O", "32h", 0.0191, 0.272, 0.4589]], "relaxed_in": "r²SCAN", "starting_structure": "a measured one from the Crystallography Open Database"}, "ground_state": {"method": "r²SCAN", "program": "dft", "energy_above_hull_meV_per_atom": 2, "magnetic_order": "none"}, "notes_on_the_results": {"notes": ["Light that passes straight through the layers has indices of 1.983 and 2.175, which differ by 0.193."]}, "run_times": {"this_property": ["HSE06 single point (14 atoms, 3×3×3 k-mesh): 15 s on 16 vCPUs (AMD EPYC).", "HSE06 DFPT permittivity and Born charges with their ground state (14 atoms, 3×3×3 k-mesh, further k-points of its own for the field's response): 1.9 min on 16 vCPUs (AMD EPYC).", "Together these used 35 vCPU-minutes."]}}